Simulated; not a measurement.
{"formula": "C6H6N2O3", "space_group": "P-1", "property": "electric field gradients and quadrupole couplings", "method": {"name": "r²SCAN+rVV10", "program": "dft", "known_error": "In our tests on 74 crystals, 83 quadrupole couplings of various elements lay typically 10% from the measured ones, and within 25% four times in five, though small ones can be far off."}, "notes": ["The gradients are for atoms at rest. Vzz is the tensor's principal value of largest size. A coupling is the size of eQVzz/h, for the isotope's tabulated quadrupole moment Q (Stone, IAEA, INDC(NDS)-0833, 2021). A site's number counts its element's sites in the structure's order.", "Our tests had no ²H, and no ¹⁴N in a molecule. Where water or a CH₃, NH₃ or NH₄ group turns, a measured coupling is an average, and can be far smaller.", "The remaining notes are on the crystal's structure and ground state.", "In a crystal of molecules, the gap in r²SCAN+rVV10 was typically 35 to 45% narrower than by G₀W₀ in our tests."], "caution": "Some of these results are doubtful; see the notes after them.", "structure": {"cell": {"a": 7.169, "b": 7.257, "c": 7.723, "alpha": 106.17, "beta": 103.65, "gamma": 115.61}, "sites": [["C", "2i", 0.0653, 0.1347, 0.3718], ["C", "2i", 0.2015, 0.4214, 0.6767], ["C", "2i", 0.3024, 0.9493, 0.1882], ["C", "2i", 0.3899, 0.3898, 0.6623], ["C", "2i", 0.4034, 0.4876, 0.1913], ["C", "2i", 0.42, 0.1393, 0.3893], ["H", "2i", 0.1408, 0.7592, 0.5356], ["H", "2i", 0.1609, 0.7981, 0.1778], ["H", "2i", 0.2302, 0.9938, 0.0775], ["H", "2i", 0.2646, 0.5076, 0.1985], ["H", "2i", 0.3771, 0.361, 0.058], ["H", "2i", 0.4255, 0.9129, 0.1555], ["O", "2i", 0.0659, 0.0179, 0.7912], ["O", "2i", 0.2037, 0.5547, 0.8141], ["O", "2i", 0.3757, 0.7607, 0.5113], ["N", "2i", 0.0182, 0.2649, 0.4981], ["N", "2i", 0.2968, 0.2115, 0.4717]], "relaxed_in": "r²SCAN+rVV10", "starting_structure": "a measured one from the Crystallography Open Database"}, "values": {"sites": {"C1": {"Vzz_1e21_V_per_m2": 2.35, "asymmetry": 0.88}, "C2": {"Vzz_1e21_V_per_m2": 3.33, "asymmetry": 0.69}, "C3": {"Vzz_1e21_V_per_m2": 1.46, "asymmetry": 0.44}, "C4": {"Vzz_1e21_V_per_m2": -2.74, "asymmetry": 0.55}, "C5": {"Vzz_1e21_V_per_m2": 3.83, "asymmetry": 0.14}, "C6": {"Vzz_1e21_V_per_m2": 3.9, "asymmetry": 0.93}, "H1": {"Vzz_1e21_V_per_m2": 2.73, "asymmetry": 0.16, "isotope": "2H", "quadrupole_coupling_size_MHz": 0.189, "highest_NQR_line_MHz": 0.149}, "H2": {"Vzz_1e21_V_per_m2": 2.78, "asymmetry": 0.05, "isotope": "2H", "quadrupole_coupling_size_MHz": 0.192, "highest_NQR_line_MHz": 0.147}, "H3": {"Vzz_1e21_V_per_m2": 2.71, "asymmetry": 0.04, "isotope": "2H", "quadrupole_coupling_size_MHz": 0.187, "highest_NQR_line_MHz": 0.143}, "H4": {"Vzz_1e21_V_per_m2": 2.94, "asymmetry": 0.01, "isotope": "2H", "quadrupole_coupling_size_MHz": 0.203, "highest_NQR_line_MHz": 0.153}, "H5": {"Vzz_1e21_V_per_m2": 2.83, "asymmetry": 0.02, "isotope": "2H", "quadrupole_coupling_size_MHz": 0.195, "highest_NQR_line_MHz": 0.148}, "H6": {"Vzz_1e21_V_per_m2": 2.8, "asymmetry": 0.03, "isotope": "2H", "quadrupole_coupling_size_MHz": 0.194, "highest_NQR_line_MHz": 0.147}, "O1": {"Vzz_1e21_V_per_m2": -14.7, "asymmetry": 0.2, "isotope": "17O", "quadrupole_coupling_size_MHz": 9.08, "highest_NQR_line_MHz": 2.7}, "O2": {"Vzz_1e21_V_per_m2": -15.1, "asymmetry": 0.05, "isotope": "17O", "quadrupole_coupling_size_MHz": 9.33, "highest_NQR_line_MHz": 2.8}, "O3": {"Vzz_1e21_V_per_m2": -16.0, "asymmetry": 0.09, "isotope": "17O", "quadrupole_coupling_size_MHz": 9.89, "highest_NQR_line_MHz": 2.96}, "N1": {"Vzz_1e21_V_per_m2": -5.61, "asymmetry": 0.38, "Vzz_axis": "at 89° to the line to its nearest atom, an H", "isotope": "14N", "quadrupole_coupling_size_MHz": 2.77, "highest_NQR_line_MHz": 2.34}, "N2": {"Vzz_1e21_V_per_m2": -7.21, "asymmetry": 0.05, "Vzz_axis": "at 88° to its shortest bond (to C)", "isotope": "14N", "quadrupole_coupling_size_MHz": 3.56, "highest_NQR_line_MHz": 2.72}}}, "ground_state": {"method": "r²SCAN+rVV10", "program": "dft", "energy_above_hull_meV_per_atom": 199, "magnetic_order": "none"}, "notes_on_the_results": {"notes": ["By Löwdin's projections, N1's p orbital along the axis of Vzz holds 1.55 electrons, and the two across it 1.26 each on average; N2's p orbital along the axis of Vzz holds 1.55 electrons, and the two across it 1.20 each on average. These counts move charge from anions to cations, so they compare only between sites with like neighbours, and to about 0.03 electron. In our tests such counts followed large changes of a gradient, but not always those of about 10%.", "Where the asymmetry is near 1, Vzz's sign and axis say little.", "The remaining notes are on the crystal's structure and ground state.", "Its volume ends 5% smaller than in the measured structure from which it began. The calculation leaves out thermal and zero-point expansion."]}, "run_times": {"this_property": ["r²SCAN+rVV10 single point with electric field gradients (34 atoms, 150 k-points): 26 s on 16 vCPUs (Intel Xeon).", "r²SCAN+rVV10 single point (34 atoms, 150 k-points): 25 s on 16 vCPUs (Intel Xeon).", "Together these used 14 vCPU-minutes."]}}